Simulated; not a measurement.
{"formula": "La3LuSe6", "space_group": "Pnnm", "property": "the band gap in LAK, TASK, mTASK or HLE17, semilocal stand-ins for a hybrid", "method": {"name": "a meta-GGA made for gaps, starting from the crystal as relaxed in r²SCAN+rVV10", "program": "VASP 6.6.1", "settings": {"functional": "mTASK"}, "run_in": "mTASK", "in_general": "Each meta-GGA is self-consistent on the ground state's structure and magnetic order, without spin–orbit coupling. Against measured gaps, our mean signed errors for s–p semiconductors and for insulators over 4.5 eV were: TASK +0.1 and −0.5 eV, mTASK +0.4 and +0.5, LAK −0.2 and −2.4, HLE17 −0.3 and −1.7, and r²SCAN −0.6 and −2.5. All were low for oxides with empty d shells, and TASK averaged −0.7 in oxides and fluorides. VASP gives the levels, and our own scripts find the band edges. Any check in GPAW calls Libxc through a wrapper of our own for LAK and HLE17, and makes some of its PAW files afresh."}, "structure": {"cell": {"a": 14.684, "b": 17.66, "c": 4.166}, "sites": [["La", "4g", 0.2483, 0.1003, 0], ["La", "4g", 0.3191, 0.8492, 0], ["La", "4g", 0.4512, 0.2817, 0], ["Lu", "2a", 0, 0, 0], ["Lu", "2c", 0, 0.5, 0], ["Se", "4g", 0.1039, 0.2458, 0], ["Se", "4g", 0.1248, 0.89, 0], ["Se", "4g", 0.1865, 0.71, 0], ["Se", "4g", 0.187, 0.4772, 0], ["Se", "4g", 0.4091, 0.5774, 0], ["Se", "4g", 0.4767, 0.1046, 0]], "relaxed_in": "r²SCAN+rVV10", "starting_structure": "a measured one from the Crystallography Open Database"}, "values": {"band_gap_in_mTASK_in_eV": 1.55, "excess_of_the_least_direct_gap_over_the_band_gap_in_mTASK_in_eV": 0}, "notes_on_the_results": {"notes": ["Band gap in mTASK, by VASP, on the structure that r²SCAN+rVV10 gave: 1.55 eV, direct, at Γ.", "Band gap in r²SCAN+rVV10 itself, by our DFT code in the ground state: 0.68 eV, direct, at Γ."]}, "run_times": {"this_calculation": ["VASP, mTASK ground state and band-edge search (40 atoms, 16 k-points): 3.1 h on 16 vCPUs (AMD EPYC)."]}}